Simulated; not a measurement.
{"formula": "La2ZnCoO6", "space_group": "R-3", "property": "lattice thermal conductivity", "of": {"temperature_K": 300}, "method": {"name": "the phonons' Boltzmann equation with three-phonon, four-phonon and isotope scattering but none by spins, and wave-like tunnelling between branches, on forces from r²SCAN+U", "program": "The DFT code, phono3py 4.13 and FourPhonon 1.3, with our own scripts for the force constants", "known_error": "Our test against measurement left out runs that failed such a check."}, "notes": ["The crystal is taken as perfectly ordered, and any mixing of its elements on one kind of site, as in a solid solution, would usually lower the conductivity, and greatly if their masses differ widely.", "The forces are those of the antiferromagnetic state that was calculated, at 0 K. Heat that the spins carry is left out, and so is their scattering of phonons. That scattering would lower the lattice's part, above all where the spins are disordered. In our test at 300 K, MnF₂, MnO and MnTe, and NiO and Fe₂O₃ with a U, came out at 0.7 to 1.4 times their measured conductivities, but Cr₂O₃ at 3.4 times.", "Wavevectors q are in the reciprocal axes of the conventional cell.", "The remaining notes are on the crystal's structure and ground state.", "In our tests on oxides, the gap in r²SCAN with a U missed measured ones by 0.5 eV on average, and was about as often too wide as too narrow.", "r²SCAN+U can choose the wrong magnetic order, or give one to a crystal that really has none."], "caution": "Some of these results are doubtful; see the notes after them.", "structure": {"cell": {"a": 5.52, "c": 13.186}, "sites": [["La", "6c", 0, 0, 0.2506], ["Zn", "3a", 0, 0, 0], ["Co", "3b", 0, 0, 0.5], ["O", "18f", 0.0161, 0.449, 0.2478]], "relaxed_in": "r²SCAN+U (U = 2.3 eV on Co)", "starting_structure": "a calculated one from the Materials Project"}, "values": {"conductivity_W_per_m_K": null}, "ground_state": {"method": "r²SCAN+U", "program": "dft", "energy_above_hull_meV_per_atom": 0, "magnetic_order": "antiferromagnetic"}, "notes_on_the_results": {"notes": ["Those differ slightly, which adds to the error of any difference between the runs, and can by itself fail a check.", "The conductivity isn't settled, since the fitted force constants miss the cubic forces by 33.6%, where the limit is 25%. That is a failure of the fit, which in a magnet or a metal can come of the electrons changing their state as the atoms move.", "The solution itself came to 2.75 W/(m K), as a mean over directions. That and the figures below may be far off, and count as no values. The force constants were fitted to the forces in 70 randomly displaced supercells, with Born charges found by perturbation theory with PBEsol+U, on the crystal as relaxed in that, with a U of 3.32 eV on Co.", "By direction, the solution came to 2.45 W/(m K) in the plane of a and b, and 3.35 along c.", "The heat capacity is 2.92 MJ/(m³ K). In displacements as large as classical thermal motion's, the cubic forces are 15% of the harmonic ones. The strongest bonds set that figure, which says little of a loosely held atom. Over all the modes, most of which carry little heat, the phonons' widths are on average 3.8% of their frequencies. Four-phonon collisions make 10% of the scattering of those that carry the heat.", "Half of the heat is carried by phonons below 84 cm⁻¹, and nine tenths below 469, in a spectrum that reaches 668. Half is carried by free paths of over 3.3 nm, in modes that hold 3.5% of the heat capacity. Half is carried by phonons that are faster than 2.6 km/s, and half by those that live longer than 2.0 ps. These medians follow whichever modes still carry the heat, so more scattering can raise them.", "By frequency, in steps of 100 cm⁻¹ from zero, the shares of the heat are 56, 17, 7, 5, 7 and 6%, with 1% above 600. By branch, counted from the lowest at each wavevector, the first 6 carry 19, 22, 14, 3, 3 and 2%, and the other 24 together 37%.", "These are the 8 modes with the largest shares of the heat on this mesh of 1,215 wavevectors, each with its number of equivalent wavevectors, its frequency, speed and lifetime, and their joint share: branch 1 at q = (1/9, 0, 0), ×6, 22 cm⁻¹, 2.9 km/s, 22 ps, 3.0%; branch 3 at q = (0, 0, 1/5), ×2, 33 cm⁻¹, 6.4 km/s, 17 ps, 2.3%; branch 3 at q = (1/9, 0, 0), ×6, 45 cm⁻¹, 5.3 km/s, 4.6 ps, 2.1%; branch 2 at q = (1/9, 0, 0), ×6, 23 cm⁻¹, 3.2 km/s, 11 ps, 1.8%; branch 2 at q = (1/9, 0, 1/5), ×6, 31 cm⁻¹, 3.4 km/s, 11 ps, 1.7%; branch 3 at q = (1/9, 0, 1/5), ×6, 55 cm⁻¹, 5.4 km/s, 4.3 ps, 1.6%; branch 2 at q = (0, 1/9, 1/5), ×6, 31 cm⁻¹, 3.3 km/s, 11 ps, 1.6%; branch 3 at q = (0, 1/9, 1/5), ×6, 52 cm⁻¹, 5.2 km/s, 4.3 ps, 1.6%. The modes nearest Γ also stand for the longer waves that the mesh misses, so their shares, and those of the lowest frequencies, depend on the mesh.", "It would be 10% higher without four-phonon scattering, the same with one isotope of each element, and 2% lower by relaxation times, which treat every collision as resisting the flow. Tunnelling between modes gives 19% of it, or 0.52 W/(m K), which is left out of the shares of the heat above. Our own correction for the longest sound waves, which phono3py's mesh samples poorly, gives 7% of the conductivity. In grains of 100 nm, whose walls scatter every phonon, it is 2.48 W/(m K), or 90% as much. That includes 0.52 W/(m K) of tunnelling, which was calculated again with the walls' scattering added to the modes' widths. Of the heat in those grains, tunnelling aside, half is carried below 99 cm⁻¹ and nine tenths below 481, and the lowest three branches carry 50%. With tunnelling, the conductivity within such a grain is 2.24 W/(m K) along a, 2.24 along b and 2.95 along c. Tunnelling isn't calculated again for the mean values without four-phonon scattering and with one isotope of each element, but is held at 0.52 W/(m K).", "By the fitted force constants, the lowest optical mode at Γ is 63 cm⁻¹, with 84% of its kinetic energy on O and 16% on La; and the lowest mode of the waves that double the cell, at q = (0, 1/2, 1), is 66 cm⁻¹, with 75% of its kinetic energy on La and 25% on O. A mode can be low because its atoms are heavy, so these shares needn't show which atom is held most loosely.", "A separate calculation of its harmonic spectrum, by frozen waves, found no imaginary mode at its own wavevectors."]}, "run_times": {"this_property": ["Drawing of randomly displaced supercells: 2 s on 4 vCPUs (AMD EPYC).", "r²SCAN+U single point, 71 runs (spin-polarised): from 82 s (60 atoms, 2×2×2 k-mesh) to 27 min (100 atoms, 18 k-points) on 16 vCPUs, summing to 5.5 h.", "r²SCAN+U single point, with its SCF unconverged, 3 runs (100 atoms, 2×2×2 k-mesh, spin-polarised): 16 to 21 min each on 16 vCPUs (AMD EPYC), summing to 57 min.", "r²SCAN+U single point, 3 runs (100 atoms, 2×2×2 k-mesh, spin-polarised): 50 to 96 min each on 32 vCPUs, summing to 3.4 h.", "PBEsol+U single point (20 atoms, 49 k-points, spin-polarised): 24 s on 4 vCPUs (AMD EPYC).", "PBEsol+U search for the lowest filling of the orbitals, 2 runs (20 atoms, 16 k-points, spin-polarised, light settings): 6 to 75 s each on 4 vCPUs (AMD EPYC).", "PBEsol+U single point, 3 runs (20 atoms, spin-polarised): from 7 s (25 k-points, light settings) to 11 s (49 k-points) on 4 vCPUs (AMD EPYC), summing to 25 s.", "PBEsol+U single point (20 atoms, 196 k-points, spin-polarised): 11 s on 16 vCPUs (AMD EPYC).", "PBEsol+U relaxation (20 atoms, 49 k-points, spin-polarised, 5 steps): 12 s on 16 vCPUs (AMD EPYC).", "PBEsol+U single point with band energies, 3 runs (20 atoms, 196 k-points, spin-polarised): from 13 s (bands at 23 k-points) to 16 s (bands at 48 k-points) on 16 vCPUs (AMD EPYC), summing to 42 s.", "PBEsol+U DFPT permittivity and Born charges with their ground state (20 atoms, 108 k-points, further k-points of its own for the field's response, spin-polarised): 1.7 min on 16 vCPUs (AMD EPYC).", "phono3py and FourPhonon, phonon Boltzmann transport with three-phonon scattering and randomly sampled four-phonon processes, after a fit of force constants to given forces (10 atoms, 1,215 three-phonon q-points): 4.0 min on 16 vCPUs (AMD EPYC).", "Together these used 214 vCPU-hours."]}}